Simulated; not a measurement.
{"step": "SiH* → H* + Si*", "face": "δ-Ni₂Si(100)", "about": "Part of a network of reactions for the thermal atomic layer deposition of Ni2Si on itself. The slab was cut from the crystal at rev-vdW-DF2's lattice (a = 5.016, b = 3.715, c = 7.040 Å), and is 6.9 Å thick, with its lowest 44% of atoms held and Ni outermost. In rev-vdW-DF2 it had the lowest surface energy, by only 1 to 3%, of 57 endings of 9 low-index faces that aren't polar, each in its smallest cell, at chemical potentials midway between those of the film's equilibria with its two neighbouring solids. In rev-vdW-DF2's tests of this slab with Cl, CO and an adatom, a finer k-mesh than the energies' moved an energy of adsorption by up to 0.007 eV (0.5%), a wider cell (where the site was the same) by 0.009 eV (0.7%), and more held layers by 0.07 eV (5.0%), where the percentages are of those energies' mean size. The film is taken to be this form of the crystal, though it may grow in another, or be amorphous.", "method": "Plane-wave PAW DFT in our DFT code. rev-vdW-DF2 made the structures and vibrations, from starts that learned potentials proposed, and r²SCAN+rVV10, optB88-vdW and RPBE are single points on those structures. optB88-vdW is close kin to rev-vdW-DF2, so their agreement shows little, and RPBE has no dispersion, so it binds large fragments too weakly. A star marks what is adsorbed. Each fragment is alone in its cell on a clean face, where a film that grows is crowded and rough. Energies are electronic, with no zero-point energy unless they say so. The slab is Ni48Si24, with its lowest 32 atoms held, in a cell of 1.05 nm² by 22.5 Å, with a dipole correction. Its k-mesh is 2×2 shifted for structures and 3×3 for energies, which are extrapolated from a Gaussian smearing of 0.2 eV. Each energy had a search for lower electronic states. rev-vdW-DF2's also tested for a magnet, and the other methods have spin only where it found one. Wavenumbers are with the slab held still, so by the reduced mass the stretch of a bond to one of its atoms is too low, by up to about half where that atom is much the lighter. Reactants and products are each at their lowest found, and apart, from runs that aren't among those timed here. Atoms count as bonded within 1.22 times the sum of their covalent radii plus 0.1 Å, and hollows of different stacking aren't told apart.", "search": "The learned potential PET-MAD began 18 scans and 40 guesses with the bonds half made, and refined the lowest, which it also tried at 24 other places. Another learned potential climbed from 32 copies of the lowest tops. DFT tried 4 of the lowest paths, and a lower one may exist. Moves between sites and conformers are taken to be faster than the step. One calculator jumped between all these structures, which is the likely cause of any warning on its trajectory's energy.", "known_errors": ["Against 15 barriers of small molecules on Ru, Rh, Ir and NiAl, derived from measurements (three are those of functionals that match molecular beams, one of them RPBE), the mean absolute error was 0.41 eV (46% of the mean size) in rev-vdW-DF2, 0.50 (55%) in r²SCAN+rVV10, 0.35 (39%) in optB88-vdW and 0.16 (18%) in RPBE. On average rev-vdW-DF2 put the 7 from the gas 0.56 eV (77%) too low, the 5 splittings on the surface 0.29 eV (31%) too low and the 3 recombinations 0.28 eV (22%) too high. In rev-vdW-DF2, 29 differences between them of over 0.2 eV (0.87 on average) were 58% off, and 86% had the right sign. So rev-vdW-DF2 missed our pass mark (0.2 eV and 25%, with differences under 50% off and 85% right in sign). RPBE met it. Trends between faces are barely tested. No measured case had a halogen, a precursor or a large ligand, or was on Mo or a silicide.", "A random 162 steps were searched again on PET-MAD alone, about three times as hard and from another seed. In rev-vdW-DF2 its top was over 0.1 eV lower (about 14% of a typical barrier) in 24, and that much higher in 11. Only 10 of the lower ones were converged saddles that lead to the products, and those were at most 0.5 eV lower.", "As a test of the program alone, VASP made r²SCAN+rVV10 single points on the same structures for 1099 steps of smaller fragments without spin. Its barriers differed from our DFT code's by a mean 0.004 eV (0.6% of their mean size), and by at most 0.03."], "outcome": "The top is a saddle that was converged on DFT's forces, with a negative curvature along its mode. DFT relaxations from its two sides gave the structures before and after it. Those could stop at 0.05 eV/Å, so either may be a shelf and no true minimum.", "top_above_the_reactants_eV": {"rev-vdW-DF2": 0.22, "r²SCAN+rVV10": 0.29, "optB88-vdW": 0.29, "RPBE": 0.37, "range": "0.15 eV, 51% of their mean size (0.07 eV without RPBE)"}, "reaction_energy_eV": {"rev-vdW-DF2": -0.02, "r²SCAN+rVV10": 0.17, "optB88-vdW": 0.01, "RPBE": -0.05, "range": "0.22 eV, of values near zero (0.19 eV without RPBE)", "signs": "differ, but only by RPBE's"}, "rates": {"about": "By transition-state theory, at kT/h over the highest in free energy of the top and the two sides, with no tunnelling, diffusion or count of equivalent paths. Where two fragments meet, a constant is per site, and is to be multiplied by both coverages. The adsorbate's atoms vibrate harmonically on a rigid slab, with imaginary modes and those under 50 cm⁻¹ raised to that, which understates the entropy of what is loosely bound.", "°C": [200, 300, 400], "forward": {"rev-vdW-DF2_zero_point_change_to_the_top_eV": -0.07, "rev-vdW-DF2_prefactor_over_the_top_at_300_°C_per_s": "1.2e+13", "log10_rate_constant_per_s": {"rev-vdW-DF2": [11.4, 11.7, 12.0], "r²SCAN+rVV10": [10.7, 11.1, 11.5], "optB88-vdW": [10.7, 11.1, 11.5], "RPBE": [9.9, 10.5, 10.9], "range": [1.5, 1.2, 1.1], "range_without_RPBE": [0.7, 0.6, 0.5]}}, "backward": {"rev-vdW-DF2_zero_point_change_to_the_top_eV": -0.03, "rev-vdW-DF2_prefactor_over_the_top_at_300_°C_per_s": "9.4e+12", "log10_rate_constant_per_s": {"rev-vdW-DF2": [10.7, 11.2, 11.5], "r²SCAN+rVV10": [11.9, 12.2, 12.3], "optB88-vdW": [10.3, 10.8, 11.2], "RPBE": [8.8, 9.6, 10.1], "range": [3.1, 2.6, 2.2], "range_without_RPBE": [1.6, 1.4, 1.1]}}}, "in_rev-vdW-DF2": {"apart": {"SiH*": "Si to 4 Ni and 3 Si", "H*": "H to 2 Ni", "Si*": "Si to 4 Ni and 1 Si"}, "along_the_path": {"before": {"eV_against_the_top_on_the_structures_mesh": -0.09, "parting_Si1–H2_Å": 1.71, "bonded": "Si to 3 Ni and 1 Si; H to 1 Ni"}, "top": {"eV_against_the_top_on_the_structures_mesh": 0.0, "parting_Si1–H2_Å": 1.91, "bonded": "Si to 3 Ni and 1 Si; H to 1 Ni"}, "after": {"eV_against_the_top_on_the_structures_mesh": -0.11, "parting_Si1–H2_Å": 2.68, "bonded": "Si to 3 Ni and 1 Si; H to 2 Ni"}}, "at_the_top": {"bonds_to_the_slab_Å": {"Si1–Ni(s)": [2.18, 2.19, 2.66], "Si1–Si(s)": [2.65], "H2–Ni(s)": [1.56]}, "bader_charge_e": 0.32, "bader_charges_e": {"Si1": 0.56, "H2": -0.24}, "work_function_eV": {"clean": 4.95, "with_it": 4.96}, "d_band_centre_of_the_bonded_atoms_when_clean_eV": -1.52, "largest_move_of_a_slab_atom_Å": 0.42, "wavenumbers_cm-1": "366i 106 250 326 533 1567", "structure_Å": "Si1 0.00 0.00 1.17; H2 1.91 -0.13 1.14; Ni(s) -0.56 -0.62 -1.35; Si(s) 0.96 1.09 -1.04; Ni(s) -1.24 1.37 0.02; Ni(s) 1.47 -1.20 0.09"}}, "notes_on_the_results": {"doubts": ["Si* moves an atom of the slab by 0.76 Å, so it doesn't simply lie on the face as that was cut."]}, "run_times": ["a search for a fragment's poses with the learned potential PET-MAD (74 atoms): 170 s on 16 vCPUs (AMD EPYC).", "a search for a step's saddles with the learned potential PET-MAD (74 atoms): 509 s on 16 vCPUs (AMD EPYC).", "rev-vdW-DF2 search for a saddle and its ends in our DFT code, with the learned potential PET-MAD choosing the steps, 2 runs (74 atoms): 286 to 596 s each on 16 vCPUs (AMD EPYC).", "rev-vdW-DF2 relaxation of a slab in our DFT code (72 atoms): 23 s on 16 vCPUs (AMD EPYC).", "rev-vdW-DF2 single point on a slab in our DFT code, with a search for lower electronic states, 3 runs (72 to 74 atoms): 21 to 597 s each on 16 vCPUs (AMD EPYC, Intel Xeon).", "r²SCAN+rVV10 single point on a slab in our DFT code, with a search for lower electronic states, 2 runs (72 to 74 atoms): 89 to 101 s each on 16 vCPUs (AMD EPYC).", "optB88-vdW single point on a slab in our DFT code, with a search for lower electronic states, 2 runs (72 to 74 atoms): 32 to 43 s each on 16 vCPUs (AMD EPYC).", "RPBE single point on a slab in our DFT code, with a search for lower electronic states, 2 runs (72 to 74 atoms): 26 to 28 s each on 16 vCPUs (AMD EPYC).", "searches for saddles and their ends with a learned potential, and not DFT (74 atoms): 19 s on one shared H100.", "rev-vdW-DF2 force constants of an adsorbate by finite differences in our DFT code (74 atoms): 105 s on 16 vCPUs (AMD EPYC)."]}